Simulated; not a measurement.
{"formula": "BaAg2ThI8", "space_group": "P-1", "property": "Bader charges", "method": {"name": "r²SCAN+rVV10, with Bader's analysis of the density", "program": "our DFT code", "known_error": "In our tests on over 100 crystals, our DFT code's and VASP's mean charges of an element differed by 0.01 e in the median, and by about 0.3 e at most, in perchlorates, where our DFT code's match a calculation with all the electrons."}, "notes": ["Sites are numbered by element in the order of the structure's list, and are given only where an element's atoms differ by 0.05 e or more.", "A Bader charge is not an oxidation state: in a salt it's usually smaller, and in an alloy it also counts how the atoms share the space.", "Our own script averages the atoms' charges, and gives any maximum of the density on a bond between two like atoms of a non-metal or metalloid to those atoms.", "The values leave out spin–orbit coupling.", "The remaining notes are on the crystal's structure and ground state.", "r²SCAN+rVV10 puts Cu's and Ag's filled d levels too high, so such a compound's gap is typically 1 to 2 eV too narrow, and can close."], "values": {"mean_charges_e": {"Ag": 0.35, "Ba": 1.52, "Th": 2.24, "I": -0.56}, "charges_of_unlike_sites_e": {"I1": -0.61, "I2": -0.62, "I3": -0.49, "I4": -0.52}, "mean_basin_volumes_Å3": {"Ag": 25.4, "Ba": 30.0, "Th": 23.0, "I": 50.4}}, "structure": {"cell": {"a": 7.378, "b": 7.646, "c": 9.752, "alpha": 70.6, "beta": 89.96, "gamma": 79.22}, "sites": [["Ag", "2i", 0.4891, 0.3251, 0.1828], ["Ba", "1a", 0, 0, 0], ["Th", "1b", 0, 0, 0.5], ["I", "2i", 0.0901, 0.2802, 0.2043], ["I", "2i", 0.1264, 0.2424, 0.661], ["I", "2i", 0.3858, 0.7568, 0.5305], ["I", "2i", 0.4363, 0.7374, 0.078]], "relaxed_in": "r²SCAN+rVV10", "starting_structure": "a calculated one from the Alexandria database"}, "ground_state": {"method": "r²SCAN+rVV10", "program": "our DFT code", "energy_above_hull_meV_per_atom": 57, "magnetic_order": "none"}, "run_times": {"this_property": ["Our DFT code, r²SCAN+rVV10 single point with Bader charges (12 atoms, 90 k-points): 12 s on 16 vCPUs (AMD EPYC)."]}}